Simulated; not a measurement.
{"formula": "HfTiPdAu", "space_group": "P4mm", "property": "relaxed structure and formation energy", "method": {"name": "r²SCAN", "program": "our DFT code", "known_error": "On alloys and other crystals with few anions or none in our tests, it missed measured formation enthalpies by 0.05 eV per atom and volumes by 1.5% on average. Its competing phases and elements may have used any of our builds. Put on one zero, their energies agreed within 0.13 meV per atom in nine of ten, but about one magnetic run in fifty ended in another state."}, "notes": ["A learned potential took the relaxation's first steps, and DFT finished it. No distortion of lower symmetry was looked for, except any that an order of spins or orbitals brings, so the crystal may be unstable against one.", "The values with spin–orbit coupling rest on a further run, with no atom moved. All the others leave it out. In our tests on six compounds, our DFT code and VASP differed by 0.01 eV per atom on average in the coupling's effect on the formation energy.", "The hull is built from a list of measured and predicted phases of these elements, in the same method. Most of those were relaxed by a learned potential and then loosely by DFT, which in a few left the potential's cell as it was.", "In our tests the cohesive energies of 22 transition metals missed by 0.4 eV per atom on average, and a compound carries its elements' errors in proportion.", "The states at the Fermi level are averaged over about 0.1 eV.", "Our list of phases has no other structure of this formula, so none was compared."], "caution": "Some of these results are doubtful; see the notes after them.", "structure": {"cell": {"a": 3.36, "c": 6.188}, "sites": [["Hf", "1a", 0, 0, 0], ["Ti", "1b", 0.5, 0.5, 0.2937], ["Pd", "1b", 0.5, 0.5, 0.7729], ["Au", "1a", 0, 0, 0.5089]], "relaxed_in": "r²SCAN", "before_relaxation": {"source": "a calculated one from the Alexandria database", "space_group": "P4mm", "cell": {"a": 3.375, "c": 6.233}, "sites": [["Hf", "1a", 0, 0, 0], ["Ti", "1b", 0.5, 0.5, 0.29], ["Pd", "1b", 0.5, 0.5, 0.7741], ["Au", "1a", 0, 0, 0.5065]]}}, "values": {"formation_energy_eV_per_atom": -0.575, "energy_above_hull_meV_per_atom": 72, "cohesive_energy_eV_per_atom": 5.22, "band_gap_eV": 0.0, "states_at_fermi_level_per_eV_per_atom": 0.53, "unenhanced_sommerfeld_coefficient_mJ_per_K2_per_mol_of_atoms": 1.24, "density_g_per_cm3": 12.59, "volume_Å3_per_atom": 17.46, "magnetic_order": "none", "formation_energy_with_spin_orbit_eV_per_atom": -0.591, "band_gap_with_spin_orbit_eV": 0.0, "states_at_fermi_level_with_spin_orbit_per_eV_per_atom": 0.5, "dimensions_of_bonding": 3, "is_polar": true, "nearest_neighbours_Å": {"Ti–Au": 2.72, "Hf–Pd": 2.76}, "neighbours": {"Hf": "4 Pd at 2.76 Å, 4 Ti at 2.99 Å, 2 Au at 3.04 and 3.15 Å and 4 Hf at 3.36 Å", "Ti": "4 Au at 2.72 Å, 2 Pd at 2.97 and 3.22 Å, 4 Hf at 2.99 Å and 4 Ti at 3.36 Å", "Pd": "4 Hf at 2.76 Å, 4 Au at 2.88 Å and 2 Ti at 2.97 and 3.22 Å", "Au": "4 Ti at 2.72 Å, 4 Pd at 2.88 Å and 2 Hf at 3.04 and 3.15 Å"}, "shortest_distances_of_other_pairs_Å": {"Pd–Pd": 3.36, "Au–Au": 3.36}, "lowest_mixture_of_other_formulas": [{"formula": "HfPdAu", "space_group": "I4mm", "share_of_atoms": 0.5, "formation_energy_eV_per_atom": -0.807, "structure_is_from": "OQMD"}, {"formula": "Ti3Au", "space_group": "Pm-3n", "share_of_atoms": 0.333, "formation_energy_eV_per_atom": -0.387, "structure_is_from": "the Materials Project"}, {"formula": "HfPd", "space_group": "Cmcm", "share_of_atoms": 0.167, "formation_energy_eV_per_atom": -0.684, "structure_is_from": "the Materials Project"}], "energy_above_that_mixture_meV_per_atom": 72}, "notes_on_the_results": {"notes": ["The formation energy is relative to hcp Hf, ω-Ti (lower in r²SCAN than its usual form), fcc Pd (ferromagnetic in r²SCAN, unlike the real metal; the moments lower that metal by about 10 meV per Pd atom) and fcc Au.", "No state is clearly lower than this one, of those found from eight collinear starts."]}, "run_times": {"relaxation_and_ground_state": ["The learned potential PET-MAD, first guess at the structure, which DFT may not use (4 atoms): 10 s on 4 vCPUs (Intel Xeon).", "Our DFT code, r²SCAN single point, 12 runs: from 7 s (4 atoms, 432 k-points, light settings) to 41 s (8 atoms, 243 k-points, spin-polarised, light settings) on 4 vCPUs (AMD EPYC), summing to 3.8 min.", "Our DFT code, r²SCAN single point (8 atoms, 1,536 k-points, spin-polarised): 40 s on 16 vCPUs (AMD EPYC).", "Our DFT code, r²SCAN relaxation (4 atoms, 512 k-points, 5 steps): 14 s on 4 vCPUs (AMD EPYC).", "Our DFT code, r²SCAN relaxation (4 atoms, 3,072 k-points, 4 steps): 18 s on 16 vCPUs (AMD EPYC).", "Our DFT code, r²SCAN single point with band energies (4 atoms, 640 k-points, bands at 277 k-points): 15 s on 4 vCPUs (AMD EPYC).", "Our DFT code, r²SCAN single point with density of states (4 atoms, 2,000 k-points): 23 s on 4 vCPUs (AMD EPYC).", "Our DFT code, r²SCAN+SOC single point with density of states (4 atoms, 2,000 k-points): 21 s on 16 vCPUs (AMD EPYC).", "Together these used 40 vCPU-minutes."]}}